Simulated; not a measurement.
{"material": "amorphous Mg₀.₅Si₀.₅O₁.₂₉N₀.₁₄ on GaN", "family": "amorphous insulators on GaN and silicon carbide", "design": {"channel": "GaN", "host": "Mg", "guest": "Si", "share": 0.5, "nitrogen": 0.1}, "what": "one periodic stack of amorphous Mg₀.₅Si₀.₅O₁.₂₉N₀.₁₄ and GaN(0001), with two interfaces", "formula": "Ga120Mg27H18N128O78Si27", "method": "Quenched from the melt with the learned potential PET-MAD, and partly relaxed in r²SCAN with the channel's inner planes held. The barriers use this stack's line-up, HSE06 edges for the channel, and dielectric-dependent PBE0 edges for the vibrating glass. The channel is two mirrored halves, whose backs are capped with hydrogen and face each other across a gap.", "check_against_measurements": {"summary": "Barriers for holes were compared with 18 photoemission values from three groups, mostly of simple oxides on GaN. A change of insulator within one group's values was 0.63 eV off, against 1.03 eV for predicting no change, but among the metal oxides alone it was hardly better than predicting no change. Barriers for electrons failed the same check (1.6 eV off, no better than no change), and oxynitrides, the interface's own dipole and the other properties are unchecked.", "properties": {"barrier for holes": {"bar": "missed, with an error in a change of 0.63 eV, where 0.5 was allowed and predicting no change gives 1.03", "least_change_taken_as_resolved": "0.65 eV"}}, "failed": {"barrier for electrons": "an error in a change of 1.63 eV, against a bar of 0.50 and 1.60 for predicting no change"}}, "known_limit": "Against 12 measured cases on GaN and SiC, ten of this method's conduction edges were within about 0.8 eV, as often high as low. MgO's was about 3 eV too low, and that of an oxide of Al and Ti 1.5 eV too high. So a change in the barrier for electrons between insulators was no better than predicting none.", "caveats": ["By our own rule, a cell is partly crystallised if its cations' strongest Bragg peak is over half a perfect crystal's. Glassy ones have 0.15 to 0.4 of it, and some lie between.", "The hybrid's gaps of these glasses can miss those of real films by about 2 eV either way. Silica's is 9.9 eV against a measured 8.9 (Afanas'ev and Stesmans, 2000), and MgO's barriers on GaN are 2.3 eV for holes and 0.1 for electrons, against a measured 1.2 and 2.8 (Supardan and colleagues, 2019)."], "why_null": "On GaN, this method put the conduction edge about 3 eV too low for MgO, and 1.5 eV too high for an oxide of Al and Ti, so it gives no barrier for electrons for insulators like those.", "against_photoemission": "This very pair wasn't compared. In the check's MgO on GaN, the insulator's conduction edge over the channel's valence edge is 2.91 eV below one group's measured value, and the barrier for holes is 1.12 eV above one group's measured value. In the check's SiO₂ on GaN, the barrier for holes is within 0.1 eV of the median of 2 series of measurements (whose values span 1.2 eV). Nitrogen moves the valence edge, and this design may miss by another amount.", "quench_ps": 13.8, "partly_crystallised": false, "strongest_bragg_peak_of_the_cations": 0.19, "barriers_ev": {"electrons": null, "holes": 1.003}, "r2scan_gap_at_one_k_point_ev": 1.655, "largest_force_left_ev_angstrom": 0.067, "structure_from_learned_potential": {"lattice_angstrom": [[9.567, 5.524, 0.0], [-9.567, 5.524, 0.0], [0.0, 0.0, 47.239]], "sites_fractional": [["Ga", 0.0095, 0.5061, 0.5959], ["Ga", 0.1651, 0.832, 0.5941], ["Ga", 0.9997, 0.0061, 0.5921], ["Ga", 0.1712, 0.3412, 0.5934], ["Ga", 0.3376, 0.6718, 0.5912], ["Ga", 0.3255, 0.1638, 0.5933], ["Ga", 0.5022, 0.5042, 0.5944], ["Ga", 0.6773, 0.839, 0.5926], ["Ga", 0.5029, 0.0046, 0.5926], ["Ga", 0.6684, 0.3341, 0.5932], ["Ga", 0.8364, 0.6638, 0.5956], ["Ga", 0.8323, 0.1702, 0.5933], ["N", 0.1691, 0.6688, 0.5792], ["N", 0.3334, 0.0009, 0.5807], ["N", 0.165, 0.173, 0.5791], ["N", 0.3375, 0.5034, 0.5794], ["N", 0.5075, 0.8391, 0.5806], ["N", 0.4983, 0.3327, 0.5816], ["N", 0.6707, 0.6673, 0.5805], ["N", 0.8353, 0.0076, 0.5791], ["N", 0.6673, 0.1691, 0.5793], ["N", 0.8389, 0.4978, 0.5807], ["N", 0.999, 0.8359, 0.581], ["N", 0.0017, 0.3365, 0.5815], ["Ga", 0.1661, 0.6665, 0.5386], ["Ga", 0.3328, 0.9998, 0.539], ["Ga", 0.1663, 0.1677, 0.5383], ["Ga", 0.334, 0.4999, 0.5385], ["Ga", 0.5013, 0.8342, 0.5388], ["Ga", 0.4997, 0.3333, 0.5394], ["Ga", 0.6675, 0.6662, 0.5392], ["Ga", 0.8337, 0.0012, 0.5382], ["Ga", 0.6669, 0.1672, 0.5383], ["Ga", 0.8348, 0.4999, 0.5394], ["Ga", 0.9995, 0.833, 0.5394], ["Ga", 0.0003, 0.3343, 0.5394], ["N", 0.0, 0.5, 0.5254], ["N", 0.1667, 0.8333, 0.5254], ["N", 0.0, 0.0, 0.5254], ["N", 0.1667, 0.3333, 0.5254], ["N", 0.3333, 0.6667, 0.5254], ["N", 0.3333, 0.1667, 0.5254], ["N", 0.5, 0.5, 0.5254], ["N", 0.6667, 0.8333, 0.5254], ["N", 0.5, 0.0, 0.5254], ["N", 0.6667, 0.3333, 0.5254], ["N", 0.8333, 0.6667, 0.5254], ["N", 0.8333, 0.1667, 0.5254], ["Ga", 0.0, 0.5, 0.484], ["Ga", 0.1667, 0.8333, 0.484], ["Ga", 0.0, 0.0, 0.484], ["Ga", 0.1667, 0.3333, 0.484], ["Ga", 0.3333, 0.6667, 0.484], ["Ga", 0.3333, 0.1667, 0.484], ["Ga", 0.5, 0.5, 0.484], ["Ga", 0.6667, 0.8333, 0.484], ["Ga", 0.5, 0.0, 0.484], ["Ga", 0.6667, 0.3333, 0.484], ["Ga", 0.8333, 0.6667, 0.484], ["Ga", 0.8333, 0.1667, 0.484], ["N", 0.1667, 0.6667, 0.4704], ["N", 0.3333, 1.0, 0.4704], ["N", 0.1667, 0.1667, 0.4704], ["N", 0.3333, 0.5, 0.4704], ["N", 0.5, 0.8333, 0.4704], ["N", 0.5, 0.3333, 0.4704], ["N", 0.6667, 0.6667, 0.4704], ["N", 0.8333, 1.0, 0.4704], ["N", 0.6667, 0.1667, 0.4704], ["N", 0.8333, 0.5, 0.4704], ["N", 0.0, 0.8333, 0.4704], ["N", 1.0, 0.3333, 0.4704], ["Ga", 0.1667, 0.6667, 0.429], ["Ga", 0.3333, 1.0, 0.429], ["Ga", 0.1667, 0.1667, 0.429], ["Ga", 0.3333, 0.5, 0.429], ["Ga", 0.5, 0.8333, 0.429], ["Ga", 0.5, 0.3333, 0.429], ["Ga", 0.6667, 0.6667, 0.429], ["Ga", 0.8333, 1.0, 0.429], ["Ga", 0.6667, 0.1667, 0.429], ["Ga", 0.8333, 0.5, 0.429], ["Ga", 0.0, 0.8333, 0.429], ["Ga", 1.0, 0.3333, 0.429], ["N", 0.0, 0.5, 0.4155], ["N", 0.1667, 0.8333, 0.4155], ["N", 0.0, 0.0, 0.4155], ["N", 0.1667, 0.3333, 0.4155], ["N", 0.3333, 0.6667, 0.4155], ["N", 0.3333, 0.1667, 0.4155], ["N", 0.5, 0.5, 0.4155], ["N", 0.6667, 0.8333, 0.4155], ["N", 0.5, 0.0, 0.4155], ["N", 0.6667, 0.3333, 0.4155], ["N", 0.8333, 0.6667, 0.4155], ["N", 0.8333, 0.1667, 0.4155], ["Ga", 0.0, 0.5, 0.374], ["Ga", 0.1667, 0.8333, 0.374], ["Ga", 0.0, 0.0, 0.374], ["Ga", 0.1667, 0.3333, 0.374], ["Ga", 0.3333, 0.6667, 0.374], ["Ga", 0.3333, 0.1667, 0.374], ["Ga", 0.5, 0.5, 0.374], ["Ga", 0.6667, 0.8333, 0.374], ["Ga", 0.5, 0.0, 0.374], ["Ga", 0.6667, 0.3333, 0.374], ["Ga", 0.8333, 0.6667, 0.374], ["Ga", 0.8333, 0.1667, 0.374], ["N", 0.1667, 0.6667, 0.3605], ["N", 0.3333, 1.0, 0.3605], ["N", 0.1667, 0.1667, 0.3605], ["N", 0.3333, 0.5, 0.3605], ["N", 0.5, 0.8333, 0.3605], ["N", 0.5, 0.3333, 0.3605], ["N", 0.6667, 0.6667, 0.3605], ["N", 0.8333, 1.0, 0.3605], ["N", 0.6667, 0.1667, 0.3605], ["N", 0.8333, 0.5, 0.3605], ["N", 0.0, 0.8333, 0.3605], ["N", 1.0, 0.3333, 0.3605], ["H", 0.3333, 1.0, 0.3389], ["H", 0.1667, 0.1667, 0.3389], ["H", 0.3333, 0.5, 0.3389], ["H", 0.5, 0.8333, 0.3389], ["H", 0.6667, 0.6667, 0.3389], ["H", 0.6667, 0.1667, 0.3389], ["H", 0.8333, 0.5, 0.3389], ["H", 0.0, 0.8333, 0.3389], ["H", 1.0, 0.3333, 0.3389], ["Ga", 0.9985, 0.5042, 0.9994], ["Ga", 0.1694, 0.8322, 0.0017], ["Ga", 0.9978, 0.999, 0.9991], ["Ga", 0.1758, 0.3332, 0.9992], ["Ga", 0.3338, 0.6637, 0.996], ["Ga", 0.3289, 0.1617, 0.0006], ["Ga", 0.5047, 0.5077, 0.9999], ["Ga", 0.6661, 0.8386, 0.001], ["Ga", 0.5019, 0.9968, 0.9989], ["Ga", 0.6591, 0.3316, 0.0018], ["Ga", 0.835, 0.672, 0.0034], ["Ga", 0.8337, 0.1696, 0.9995], ["N", 0.1665, 0.6631, 0.0135], ["N", 0.3363, 0.9996, 0.0134], ["N", 0.1634, 0.1633, 0.0133], ["N", 0.3363, 0.4999, 0.0133], ["N", 0.4968, 0.83, 0.014], ["N", 0.4939, 0.334, 0.0135], ["N", 0.669, 0.6723, 0.0144], ["N", 0.8357, 0.0055, 0.0141], ["N", 0.6668, 0.1692, 0.0138], ["N", 0.8295, 0.4993, 0.0136], ["N", 0.0043, 0.8373, 0.0147], ["N", 0.0051, 0.3373, 0.0104], ["Ga", 0.1677, 0.6659, 0.0546], ["Ga", 0.3345, 0.9999, 0.0549], ["Ga", 0.1658, 0.166, 0.0548], ["Ga", 0.3339, 0.501, 0.0544], ["Ga", 0.4988, 0.8323, 0.0546], ["Ga", 0.4987, 0.3338, 0.0551], ["Ga", 0.6663, 0.6675, 0.0556], ["Ga", 0.8339, 0.0007, 0.055], ["Ga", 0.6663, 0.1661, 0.0549], ["Ga", 0.8332, 0.4996, 0.0554], ["Ga", 0.0015, 0.835, 0.0556], ["Ga", 0.0009, 0.3339, 0.054], ["N", 0.0, 0.5, 0.0685], ["N", 0.1667, 0.8333, 0.0685], ["N", 0.0, 0.0, 0.0685], ["N", 0.1667, 0.3333, 0.0685], ["N", 0.3333, 0.6667, 0.0685], ["N", 0.3333, 0.1667, 0.0685], ["N", 0.5, 0.5, 0.0685], ["N", 0.6667, 0.8333, 0.0685], ["N", 0.5, 0.0, 0.0685], ["N", 0.6667, 0.3333, 0.0685], ["N", 0.8333, 0.6667, 0.0685], ["N", 0.8333, 0.1667, 0.0685], ["Ga", 0.0, 0.5, 0.11], ["Ga", 0.1667, 0.8333, 0.11], ["Ga", 0.0, 0.0, 0.11], ["Ga", 0.1667, 0.3333, 0.11], ["Ga", 0.3333, 0.6667, 0.11], ["Ga", 0.3333, 0.1667, 0.11], ["Ga", 0.5, 0.5, 0.11], ["Ga", 0.6667, 0.8333, 0.11], ["Ga", 0.5, 0.0, 0.11], ["Ga", 0.6667, 0.3333, 0.11], ["Ga", 0.8333, 0.6667, 0.11], ["Ga", 0.8333, 0.1667, 0.11], ["N", 0.1667, 0.6667, 0.1235], ["N", 0.3333, 1.0, 0.1235], ["N", 0.1667, 0.1667, 0.1235], ["N", 0.3333, 0.5, 0.1235], ["N", 0.5, 0.8333, 0.1235], ["N", 0.5, 0.3333, 0.1235], ["N", 0.6667, 0.6667, 0.1235], ["N", 0.8333, 1.0, 0.1235], ["N", 0.6667, 0.1667, 0.1235], ["N", 0.8333, 0.5, 0.1235], ["N", 0.0, 0.8333, 0.1235], ["N", 1.0, 0.3333, 0.1235], ["Ga", 0.1667, 0.6667, 0.1649], ["Ga", 0.3333, 1.0, 0.1649], ["Ga", 0.1667, 0.1667, 0.1649], ["Ga", 0.3333, 0.5, 0.1649], ["Ga", 0.5, 0.8333, 0.1649], ["Ga", 0.5, 0.3333, 0.1649], ["Ga", 0.6667, 0.6667, 0.1649], ["Ga", 0.8333, 1.0, 0.1649], ["Ga", 0.6667, 0.1667, 0.1649], ["Ga", 0.8333, 0.5, 0.1649], ["Ga", 0.0, 0.8333, 0.1649], ["Ga", 1.0, 0.3333, 0.1649], ["N", 0.0, 0.5, 0.1785], ["N", 0.1667, 0.8333, 0.1785], ["N", 0.0, 0.0, 0.1785], ["N", 0.1667, 0.3333, 0.1785], ["N", 0.3333, 0.6667, 0.1785], ["N", 0.3333, 0.1667, 0.1785], ["N", 0.5, 0.5, 0.1785], ["N", 0.6667, 0.8333, 0.1785], ["N", 0.5, 0.0, 0.1785], ["N", 0.6667, 0.3333, 0.1785], ["N", 0.8333, 0.6667, 0.1785], ["N", 0.8333, 0.1667, 0.1785], ["Ga", 0.0, 0.5, 0.2199], ["Ga", 0.1667, 0.8333, 0.2199], ["Ga", 0.0, 0.0, 0.2199], ["Ga", 0.1667, 0.3333, 0.2199], ["Ga", 0.3333, 0.6667, 0.2199], ["Ga", 0.3333, 0.1667, 0.2199], ["Ga", 0.5, 0.5, 0.2199], ["Ga", 0.6667, 0.8333, 0.2199], ["Ga", 0.5, 0.0, 0.2199], ["Ga", 0.6667, 0.3333, 0.2199], ["Ga", 0.8333, 0.6667, 0.2199], ["Ga", 0.8333, 0.1667, 0.2199], ["N", 0.1667, 0.6667, 0.2335], ["N", 0.3333, 1.0, 0.2335], ["N", 0.1667, 0.1667, 0.2335], ["N", 0.3333, 0.5, 0.2335], ["N", 0.5, 0.8333, 0.2335], ["N", 0.5, 0.3333, 0.2335], ["N", 0.6667, 0.6667, 0.2335], ["N", 0.8333, 1.0, 0.2335], ["N", 0.6667, 0.1667, 0.2335], ["N", 0.8333, 0.5, 0.2335], ["N", 0.0, 0.8333, 0.2335], ["N", 1.0, 0.3333, 0.2335], ["H", 0.3333, 1.0, 0.2551], ["H", 0.1667, 0.1667, 0.2551], ["H", 0.3333, 0.5, 0.2551], ["H", 0.5, 0.8333, 0.2551], ["H", 0.6667, 0.6667, 0.2551], ["H", 0.6667, 0.1667, 0.2551], ["H", 0.8333, 0.5, 0.2551], ["H", 0.0, 0.8333, 0.2551], ["H", 1.0, 0.3333, 0.2551], ["O", 0.502, 0.5033, 0.6337], ["Mg", 0.3279, 0.3306, 0.6524], ["Si", 0.6746, 0.0109, 0.9493], ["Mg", 0.1154, 0.7751, 0.8848], ["O", 0.5687, 0.038, 0.7801], ["O", 0.4196, 0.7537, 0.9041], ["O", 0.5149, 0.3716, 0.8061], ["O", 0.6367, 0.8401, 0.8278], ["Mg", 0.6517, 0.6968, 0.802], ["Mg", 0.4684, 0.4105, 0.7655], ["O", 0.3487, 0.667, 0.6303], ["O", 0.9993, 0.7094, 0.9175], ["N", 0.8058, 0.1222, 0.817], ["O", 0.1884, 0.3802, 0.6338], ["Si", 0.3095, 0.6294, 0.8834], ["Mg", 0.9743, 0.1944, 0.6592], ["O", 0.31, 0.3671, 0.8387], ["O", 0.7329, 0.5091, 0.6882], ["N", 0.335, 0.6514, 0.9571], ["O", 0.3407, 0.0714, 0.7715], ["O", 0.1492, 0.9344, 0.7232], ["O", 0.6226, 0.3313, 0.962], ["O", 0.138, 0.1723, 0.6739], ["O", 0.4193, 0.7047, 0.7288], ["Si", 0.5619, 0.7082, 0.7378], ["O", 0.5456, 0.628, 0.7676], ["Mg", 0.4761, 0.1345, 0.9394], ["O", 0.7146, 0.4953, 0.9205], ["O", 0.4156, 0.2027, 0.8761], ["Mg", 0.3081, 0.3052, 0.8804], ["O", 0.2918, 0.8114, 0.7765], ["O", 0.2928, 0.4824, 0.8961], ["Mg", 0.6734, 0.9895, 0.6937], ["O", 0.2517, 0.9356, 0.8622], ["Si", 0.2416, 0.9663, 0.828], ["O", 0.0232, 0.5976, 0.6939], ["Mg", 0.7126, 0.4237, 0.8129], ["O", 0.2663, 0.1211, 0.8249], ["O", 0.0061, 0.3385, 0.6856], ["O", 0.9726, 0.9783, 0.96], ["O", 0.8092, 0.3689, 0.8406], ["Si", 0.9967, 0.6872, 0.9503], ["O", 0.8049, 0.1679, 0.8726], ["O", 0.3076, 0.1365, 0.9613], ["O", 0.1844, 0.1872, 0.9117], ["O", 0.0965, 0.4592, 0.7334], ["Mg", 0.3395, 0.9026, 0.6528], ["Si", 0.4187, 0.2786, 0.7121], ["N", 0.0962, 0.8328, 0.8119], ["O", 0.9953, 0.8908, 0.6666], ["O", 0.4352, 0.3347, 0.9278], ["Si", 0.6695, 0.1058, 0.8928], ["O", 0.6572, 0.3063, 0.6333], ["O", 0.2784, 0.2877, 0.7834], ["N", 0.3124, 0.8407, 0.6959], ["O", 0.5491, 0.3611, 0.7339], ["Mg", 0.2015, 0.1188, 0.7563], ["Si", 0.795, 0.958, 0.8191], ["Mg", 0.0043, 0.5404, 0.8496], ["O", 0.7943, 0.9071, 0.7856], ["O", 0.5219, 0.0285, 0.6327], ["O", 0.1662, 0.8172, 0.632], ["O", 0.7334, 0.7328, 0.6712], ["Si", 0.2134, 0.5341, 0.6472], ["Si", 0.6636, 0.1695, 0.6457], ["O", 0.5592, 0.5458, 0.9608], ["Si", 0.7345, 0.1542, 0.7858], ["Mg", 0.8261, 0.662, 0.8964], ["Mg", 0.9871, 0.9502, 0.7076], ["Mg", 0.6738, 0.3273, 0.7074], ["Mg", 0.0083, 0.6642, 0.6544], ["O", 0.845, 0.0031, 0.6782], ["O", 0.9852, 0.0255, 0.6314], ["O", 0.0685, 0.5299, 0.6353], ["Mg", 0.5376, 0.6891, 0.6521], ["O", 0.8045, 0.1659, 0.9601], ["O", 0.6827, 0.9991, 0.9146], ["O", 0.4573, 0.335, 0.6802], ["O", 0.8137, 0.1268, 0.7591], ["O", 0.8075, 0.1755, 0.633], ["Mg", 0.0343, 0.7212, 0.7267], ["O", 0.3436, 0.9806, 0.9128], ["O", 0.6538, 0.2153, 0.9125], ["O", 0.3864, 0.9639, 0.8188], ["N", 0.9404, 0.6937, 0.8601], ["N", 0.2821, 0.5615, 0.6805], ["O", 0.0226, 0.6443, 0.7655], ["Mg", 0.7866, 0.364, 0.9372], ["Mg", 0.2322, 0.4744, 0.9356], ["Mg", 0.6542, 0.4744, 0.6506], ["O", 0.2539, 0.0126, 0.6711], ["O", 0.5944, 0.6205, 0.7147], ["O", 0.2196, 0.3237, 0.9601], ["Mg", 0.9446, 0.4382, 0.761], ["O", 0.157, 0.6223, 0.8821], ["O", 0.1234, 0.5953, 0.8123], ["Si", 0.1334, 0.7175, 0.7913], ["O", 0.8653, 0.7119, 0.9633], ["Si", 0.3889, 0.052, 0.8819], ["O", 0.9543, 0.524, 0.9594], ["O", 0.6931, 0.8789, 0.735], ["Si", 0.3724, 0.7269, 0.6965], ["O", 0.7137, 0.8459, 0.631], ["O", 0.8728, 0.7476, 0.7186], ["O", 0.262, 0.1496, 0.6302], ["O", 0.5258, 0.0261, 0.8721], ["O", 0.8464, 0.3823, 0.7245], ["O", 0.7742, 0.3156, 0.7849], ["N", 0.6904, 0.865, 0.9608], ["Si", 0.2833, 0.9716, 0.7031], ["Si", 0.9924, 0.4469, 0.7069], ["Si", 0.5867, 0.438, 0.9422], ["O", 0.8365, 0.6195, 0.6325], ["Si", 0.9284, 0.7665, 0.8301], ["O", 0.2836, 0.2798, 0.7258], ["Mg", 0.1875, 0.3804, 0.7089], ["O", 0.9013, 0.9085, 0.8328], ["O", 0.5231, 0.8153, 0.6794], ["O", 0.663, 0.1607, 0.6799], ["Mg", 0.5239, 0.7091, 0.9359], ["Si", 0.8658, 0.2578, 0.8431], ["O", 0.9817, 0.0357, 0.7435], ["N", 0.5181, 0.9927, 0.9594], ["Si", 0.4002, 0.9785, 0.7831], ["O", 0.4105, 0.1235, 0.7134], ["Mg", 0.4811, 0.8608, 0.8433], ["Mg", 0.2188, 0.4823, 0.8303], ["Si", 0.1392, 0.0485, 0.6546], ["Si", 0.8293, 0.9888, 0.7552], ["Si", 0.3446, 0.2856, 0.8142], ["Mg", 0.3435, 0.8258, 0.9379], ["O", 0.7931, 0.6461, 0.8113], ["O", 0.0316, 0.3599, 0.8447], ["O", 0.7772, 0.784, 0.9172], ["O", 0.3622, 0.6583, 0.8504], ["Si", 0.8308, 0.8466, 0.9478], ["Si", 0.2691, 0.2312, 0.9401], ["Si", 0.7395, 0.6483, 0.6997], ["Si", 0.8435, 0.8888, 0.6549], ["O", 0.1499, 0.7975, 0.9628]]}, "structure_after_r2scan": {"lattice_angstrom": [[9.567, 5.524, 0.0], [-9.567, 5.524, 0.0], [0.0, 0.0, 47.239]], "sites_fractional": [["Ga", 0.01, 0.5036, 0.5963], ["Ga", 0.1664, 0.83, 0.5943], ["Ga", 0.0004, 0.0026, 0.5924], ["Ga", 0.1713, 0.3383, 0.5938], ["Ga", 0.3379, 0.6688, 0.5916], ["Ga", 0.326, 0.1607, 0.5935], ["Ga", 0.502, 0.5005, 0.5947], ["Ga", 0.6775, 0.8355, 0.593], ["Ga", 0.5038, 0.0021, 0.5928], ["Ga", 0.6696, 0.3314, 0.5935], ["Ga", 0.8366, 0.6614, 0.5956], ["Ga", 0.8333, 0.1674, 0.5935], ["N", 0.1697, 0.6664, 0.5794], ["N", 0.3346, 0.9987, 0.5806], ["N", 0.1655, 0.1705, 0.5793], ["N", 0.3375, 0.5005, 0.5795], ["N", 0.5078, 0.8364, 0.5807], ["N", 0.4992, 0.3296, 0.5817], ["N", 0.6704, 0.6641, 0.5805], ["N", 0.836, 0.0046, 0.5793], ["N", 0.6684, 0.1667, 0.5794], ["N", 0.8394, 0.4953, 0.5808], ["N", 0.0, 0.8334, 0.5809], ["N", 0.0022, 0.3342, 0.5816], ["Ga", 0.1661, 0.6662, 0.5388], ["Ga", 0.333, 0.9996, 0.5391], ["Ga", 0.1663, 0.1676, 0.5386], ["Ga", 0.334, 0.4996, 0.5387], ["Ga", 0.5014, 0.834, 0.539], ["Ga", 0.4999, 0.3331, 0.5397], ["Ga", 0.6674, 0.6659, 0.5393], ["Ga", 0.8336, 0.0009, 0.5385], ["Ga", 0.6671, 0.1671, 0.5385], ["Ga", 0.8349, 0.4996, 0.5396], ["Ga", 0.9995, 0.8327, 0.5395], ["Ga", 0.0004, 0.3343, 0.5396], ["N", 0.0, 0.5, 0.5254], ["N", 0.1667, 0.8333, 0.5254], ["N", 0.0, 0.0, 0.5254], ["N", 0.1667, 0.3333, 0.5254], ["N", 0.3333, 0.6667, 0.5254], ["N", 0.3333, 0.1667, 0.5254], ["N", 0.5, 0.5, 0.5254], ["N", 0.6667, 0.8333, 0.5254], ["N", 0.5, 0.0, 0.5254], ["N", 0.6667, 0.3333, 0.5254], ["N", 0.8333, 0.6667, 0.5254], ["N", 0.8333, 0.1667, 0.5254], ["Ga", 0.0, 0.5, 0.484], ["Ga", 0.1667, 0.8333, 0.484], ["Ga", 0.0, 0.0, 0.484], ["Ga", 0.1667, 0.3333, 0.484], ["Ga", 0.3333, 0.6667, 0.484], ["Ga", 0.3333, 0.1667, 0.484], ["Ga", 0.5, 0.5, 0.484], ["Ga", 0.6667, 0.8333, 0.484], ["Ga", 0.5, 0.0, 0.484], ["Ga", 0.6667, 0.3333, 0.484], ["Ga", 0.8333, 0.6667, 0.484], ["Ga", 0.8333, 0.1667, 0.484], ["N", 0.1667, 0.6667, 0.4704], ["N", 0.3333, 1.0, 0.4704], ["N", 0.1667, 0.1667, 0.4704], ["N", 0.3333, 0.5, 0.4704], ["N", 0.5, 0.8333, 0.4704], ["N", 0.5, 0.3333, 0.4704], ["N", 0.6667, 0.6667, 0.4704], ["N", 0.8333, 1.0, 0.4704], ["N", 0.6667, 0.1667, 0.4704], ["N", 0.8333, 0.5, 0.4704], ["N", 0.0, 0.8333, 0.4704], ["N", 1.0, 0.3333, 0.4704], ["Ga", 0.1667, 0.6667, 0.429], ["Ga", 0.3333, 1.0, 0.429], ["Ga", 0.1667, 0.1667, 0.429], ["Ga", 0.3333, 0.5, 0.429], ["Ga", 0.5, 0.8333, 0.429], ["Ga", 0.5, 0.3333, 0.429], ["Ga", 0.6667, 0.6667, 0.429], ["Ga", 0.8333, 1.0, 0.429], ["Ga", 0.6667, 0.1667, 0.429], ["Ga", 0.8333, 0.5, 0.429], ["Ga", 0.0, 0.8333, 0.429], ["Ga", 1.0, 0.3333, 0.429], ["N", 0.0, 0.5, 0.4155], ["N", 0.1667, 0.8333, 0.4155], ["N", 0.0, 0.0, 0.4155], ["N", 0.1667, 0.3333, 0.4155], ["N", 0.3333, 0.6667, 0.4155], ["N", 0.3333, 0.1667, 0.4155], ["N", 0.5, 0.5, 0.4155], ["N", 0.6667, 0.8333, 0.4155], ["N", 0.5, 0.0, 0.4155], ["N", 0.6667, 0.3333, 0.4155], ["N", 0.8333, 0.6667, 0.4155], ["N", 0.8333, 0.1667, 0.4155], ["Ga", 0.0, 0.5, 0.374], ["Ga", 0.1667, 0.8333, 0.374], ["Ga", 0.0, 0.0, 0.374], ["Ga", 0.1667, 0.3333, 0.374], ["Ga", 0.3333, 0.6667, 0.374], ["Ga", 0.3333, 0.1667, 0.374], ["Ga", 0.5, 0.5, 0.374], ["Ga", 0.6667, 0.8333, 0.374], ["Ga", 0.5, 0.0, 0.374], ["Ga", 0.6667, 0.3333, 0.374], ["Ga", 0.8333, 0.6667, 0.374], ["Ga", 0.8333, 0.1667, 0.374], ["N", 0.1667, 0.6667, 0.3605], ["N", 0.3333, 1.0, 0.3605], ["N", 0.1667, 0.1667, 0.3605], ["N", 0.3333, 0.5, 0.3605], ["N", 0.5, 0.8333, 0.3605], ["N", 0.5, 0.3333, 0.3605], ["N", 0.6667, 0.6667, 0.3605], ["N", 0.8333, 1.0, 0.3605], ["N", 0.6667, 0.1667, 0.3605], ["N", 0.8333, 0.5, 0.3605], ["N", 0.0, 0.8333, 0.3605], ["N", 1.0, 0.3333, 0.3605], ["H", 0.3333, 1.0, 0.3389], ["H", 0.1667, 0.1667, 0.3389], ["H", 0.3333, 0.5, 0.3389], ["H", 0.5, 0.8333, 0.3389], ["H", 0.6667, 0.6667, 0.3389], ["H", 0.6667, 0.1667, 0.3389], ["H", 0.8333, 0.5, 0.3389], ["H", 0.0, 0.8333, 0.3389], ["H", 1.0, 0.3333, 0.3389], ["Ga", 0.9968, 0.5045, 0.9992], ["Ga", 0.1668, 0.8324, 0.0017], ["Ga", 0.9955, 0.9992, 0.9994], ["Ga", 0.1737, 0.3332, 0.9992], ["Ga", 0.331, 0.6636, 0.996], ["Ga", 0.327, 0.1618, 0.0007], ["Ga", 0.5027, 0.5076, 0.0002], ["Ga", 0.6641, 0.8386, 0.0009], ["Ga", 0.4998, 0.9964, 0.999], ["Ga", 0.6576, 0.3321, 0.0017], ["Ga", 0.8328, 0.6722, 0.0033], ["Ga", 0.8313, 0.1691, 0.9995], ["N", 0.1641, 0.6635, 0.0136], ["N", 0.334, 0.9994, 0.0134], ["N", 0.1617, 0.1635, 0.0135], ["N", 0.3343, 0.4997, 0.0133], ["N", 0.4953, 0.8299, 0.0141], ["N", 0.4923, 0.3341, 0.0136], ["N", 0.6673, 0.6723, 0.0145], ["N", 0.8338, 0.0056, 0.0142], ["N", 0.6652, 0.1699, 0.0138], ["N", 0.8279, 0.5, 0.0136], ["N", 0.002, 0.8373, 0.0147], ["N", 0.0031, 0.3375, 0.0104], ["Ga", 0.1674, 0.6659, 0.0546], ["Ga", 0.3343, 0.9998, 0.0548], ["Ga", 0.1656, 0.1661, 0.0548], ["Ga", 0.3337, 0.501, 0.0544], ["Ga", 0.4986, 0.8323, 0.0546], ["Ga", 0.4985, 0.3338, 0.055], ["Ga", 0.6662, 0.6677, 0.0555], ["Ga", 0.8335, 0.0007, 0.055], ["Ga", 0.6661, 0.1662, 0.0549], ["Ga", 0.833, 0.4998, 0.0552], ["Ga", 0.0012, 0.8349, 0.0555], ["Ga", 0.0007, 0.3339, 0.0539], ["N", 0.0, 0.5, 0.0685], ["N", 0.1667, 0.8333, 0.0685], ["N", 0.0, 0.0, 0.0685], ["N", 0.1667, 0.3333, 0.0685], ["N", 0.3333, 0.6667, 0.0685], ["N", 0.3333, 0.1667, 0.0685], ["N", 0.5, 0.5, 0.0685], ["N", 0.6667, 0.8333, 0.0685], ["N", 0.5, 0.0, 0.0685], ["N", 0.6667, 0.3333, 0.0685], ["N", 0.8333, 0.6667, 0.0685], ["N", 0.8333, 0.1667, 0.0685], ["Ga", 0.0, 0.5, 0.11], ["Ga", 0.1667, 0.8333, 0.11], ["Ga", 0.0, 0.0, 0.11], ["Ga", 0.1667, 0.3333, 0.11], ["Ga", 0.3333, 0.6667, 0.11], ["Ga", 0.3333, 0.1667, 0.11], ["Ga", 0.5, 0.5, 0.11], ["Ga", 0.6667, 0.8333, 0.11], ["Ga", 0.5, 0.0, 0.11], ["Ga", 0.6667, 0.3333, 0.11], ["Ga", 0.8333, 0.6667, 0.11], ["Ga", 0.8333, 0.1667, 0.11], ["N", 0.1667, 0.6667, 0.1235], ["N", 0.3333, 1.0, 0.1235], ["N", 0.1667, 0.1667, 0.1235], ["N", 0.3333, 0.5, 0.1235], ["N", 0.5, 0.8333, 0.1235], ["N", 0.5, 0.3333, 0.1235], ["N", 0.6667, 0.6667, 0.1235], ["N", 0.8333, 1.0, 0.1235], ["N", 0.6667, 0.1667, 0.1235], ["N", 0.8333, 0.5, 0.1235], ["N", 0.0, 0.8333, 0.1235], ["N", 1.0, 0.3333, 0.1235], ["Ga", 0.1667, 0.6667, 0.1649], ["Ga", 0.3333, 1.0, 0.1649], ["Ga", 0.1667, 0.1667, 0.1649], ["Ga", 0.3333, 0.5, 0.1649], ["Ga", 0.5, 0.8333, 0.1649], ["Ga", 0.5, 0.3333, 0.1649], ["Ga", 0.6667, 0.6667, 0.1649], ["Ga", 0.8333, 1.0, 0.1649], ["Ga", 0.6667, 0.1667, 0.1649], ["Ga", 0.8333, 0.5, 0.1649], ["Ga", 0.0, 0.8333, 0.1649], ["Ga", 1.0, 0.3333, 0.1649], ["N", 0.0, 0.5, 0.1785], ["N", 0.1667, 0.8333, 0.1785], ["N", 0.0, 0.0, 0.1785], ["N", 0.1667, 0.3333, 0.1785], ["N", 0.3333, 0.6667, 0.1785], ["N", 0.3333, 0.1667, 0.1785], ["N", 0.5, 0.5, 0.1785], ["N", 0.6667, 0.8333, 0.1785], ["N", 0.5, 0.0, 0.1785], ["N", 0.6667, 0.3333, 0.1785], ["N", 0.8333, 0.6667, 0.1785], ["N", 0.8333, 0.1667, 0.1785], ["Ga", 0.0, 0.5, 0.2199], ["Ga", 0.1667, 0.8333, 0.2199], ["Ga", 0.0, 0.0, 0.2199], ["Ga", 0.1667, 0.3333, 0.2199], ["Ga", 0.3333, 0.6667, 0.2199], ["Ga", 0.3333, 0.1667, 0.2199], ["Ga", 0.5, 0.5, 0.2199], ["Ga", 0.6667, 0.8333, 0.2199], ["Ga", 0.5, 0.0, 0.2199], ["Ga", 0.6667, 0.3333, 0.2199], ["Ga", 0.8333, 0.6667, 0.2199], ["Ga", 0.8333, 0.1667, 0.2199], ["N", 0.1667, 0.6667, 0.2335], ["N", 0.3333, 1.0, 0.2335], ["N", 0.1667, 0.1667, 0.2335], ["N", 0.3333, 0.5, 0.2335], ["N", 0.5, 0.8333, 0.2335], ["N", 0.5, 0.3333, 0.2335], ["N", 0.6667, 0.6667, 0.2335], ["N", 0.8333, 1.0, 0.2335], ["N", 0.6667, 0.1667, 0.2335], ["N", 0.8333, 0.5, 0.2335], ["N", 0.0, 0.8333, 0.2335], ["N", 1.0, 0.3333, 0.2335], ["H", 0.3333, 1.0, 0.2551], ["H", 0.1667, 0.1667, 0.2551], ["H", 0.3333, 0.5, 0.2551], ["H", 0.5, 0.8333, 0.2551], ["H", 0.6667, 0.6667, 0.2551], ["H", 0.6667, 0.1667, 0.2551], ["H", 0.8333, 0.5, 0.2551], ["H", 0.0, 0.8333, 0.2551], ["H", 1.0, 0.3333, 0.2551], ["O", 0.5009, 0.4957, 0.6339], ["Mg", 0.325, 0.3219, 0.6531], ["Si", 0.6721, 0.0101, 0.9493], ["Mg", 0.1108, 0.7719, 0.8846], ["O", 0.5655, 0.0323, 0.7805], ["O", 0.416, 0.7509, 0.9042], ["O", 0.5103, 0.3675, 0.8068], ["O", 0.6345, 0.8356, 0.8286], ["Mg", 0.6501, 0.6933, 0.8024], ["Mg", 0.4649, 0.4056, 0.7659], ["O", 0.3485, 0.6613, 0.6305], ["O", 0.9956, 0.707, 0.9174], ["N", 0.8029, 0.118, 0.8173], ["O", 0.1879, 0.3748, 0.634], ["Si", 0.3055, 0.6266, 0.8835], ["Mg", 0.9729, 0.1851, 0.6604], ["O", 0.3045, 0.3633, 0.839], ["O", 0.7314, 0.5011, 0.6889], ["N", 0.3306, 0.6503, 0.9573], ["O", 0.3365, 0.065, 0.772], ["O", 0.1482, 0.9281, 0.7235], ["O", 0.6219, 0.3332, 0.962], ["O", 0.1361, 0.1617, 0.6739], ["O", 0.4173, 0.6974, 0.7291], ["Si", 0.5601, 0.7023, 0.7382], ["O", 0.543, 0.6234, 0.7682], ["Mg", 0.4739, 0.1344, 0.9395], ["O", 0.7093, 0.4966, 0.9202], ["O", 0.4121, 0.2025, 0.8766], ["Mg", 0.3005, 0.3013, 0.8803], ["O", 0.2896, 0.8056, 0.7773], ["O", 0.2892, 0.4797, 0.8962], ["Mg", 0.6736, 0.9822, 0.6939], ["O", 0.2474, 0.935, 0.8625], ["Si", 0.2379, 0.9631, 0.8281], ["O", 0.0218, 0.5907, 0.6943], ["Mg", 0.7089, 0.4194, 0.8132], ["O", 0.2618, 0.1176, 0.8251], ["O", 0.0067, 0.332, 0.6863], ["O", 0.9716, 0.9793, 0.9604], ["O", 0.8034, 0.3628, 0.8411], ["Si", 0.994, 0.6878, 0.9502], ["O", 0.7998, 0.1633, 0.8729], ["O", 0.3065, 0.1366, 0.9615], ["O", 0.1807, 0.1836, 0.912], ["O", 0.0956, 0.4548, 0.7339], ["Mg", 0.3416, 0.8988, 0.6534], ["Si", 0.4165, 0.2722, 0.7129], ["N", 0.094, 0.8278, 0.812], ["O", 0.9946, 0.8794, 0.6669], ["O", 0.4316, 0.3354, 0.9283], ["Si", 0.6647, 0.104, 0.8929], ["O", 0.6617, 0.3042, 0.6336], ["O", 0.274, 0.284, 0.7838], ["N", 0.313, 0.8354, 0.6962], ["O", 0.5467, 0.355, 0.7346], ["Mg", 0.1966, 0.1128, 0.757], ["Si", 0.7925, 0.9539, 0.8197], ["Mg", 0.999, 0.5354, 0.8496], ["O", 0.7897, 0.9023, 0.786], ["O", 0.5232, 0.0264, 0.6327], ["O", 0.1681, 0.8172, 0.6321], ["O", 0.7308, 0.7222, 0.6716], ["Si", 0.2128, 0.5287, 0.6475], ["Si", 0.6656, 0.1657, 0.6459], ["O", 0.5573, 0.5462, 0.9613], ["Si", 0.7312, 0.1488, 0.7861], ["Mg", 0.8234, 0.6631, 0.8958], ["Mg", 0.9855, 0.943, 0.7081], ["Mg", 0.6712, 0.3186, 0.7083], ["Mg", 0.0094, 0.6641, 0.6552], ["O", 0.844, 0.9921, 0.6784], ["O", 0.9847, 0.0141, 0.6317], ["O", 0.0695, 0.5277, 0.6354], ["Mg", 0.5353, 0.6802, 0.6529], ["O", 0.8023, 0.164, 0.9603], ["O", 0.6771, 0.9969, 0.9148], ["O", 0.4547, 0.3293, 0.6809], ["O", 0.8103, 0.1211, 0.7594], ["O", 0.8083, 0.1697, 0.6331], ["Mg", 0.0332, 0.7149, 0.7273], ["O", 0.3412, 0.9811, 0.9131], ["O", 0.651, 0.2148, 0.9127], ["O", 0.3834, 0.9609, 0.8194], ["N", 0.9365, 0.6886, 0.86], ["N", 0.2825, 0.5564, 0.6806], ["O", 0.0203, 0.6388, 0.7658], ["Mg", 0.7847, 0.3683, 0.9362], ["Mg", 0.2302, 0.4733, 0.9356], ["Mg", 0.6564, 0.472, 0.6512], ["O", 0.2547, 0.0067, 0.6716], ["O", 0.5928, 0.6135, 0.7154], ["O", 0.2147, 0.3214, 0.9602], ["Mg", 0.9434, 0.4324, 0.7617], ["O", 0.1528, 0.6191, 0.8827], ["O", 0.1188, 0.5883, 0.8124], ["Si", 0.1304, 0.712, 0.7917], ["O", 0.863, 0.7127, 0.9633], ["Si", 0.3845, 0.0512, 0.882], ["O", 0.9512, 0.5246, 0.9596], ["O", 0.6908, 0.8726, 0.7354], ["Si", 0.3723, 0.7212, 0.6968], ["O", 0.713, 0.8363, 0.6312], ["O", 0.871, 0.7406, 0.7191], ["O", 0.2615, 0.1412, 0.6303], ["O", 0.5209, 0.0246, 0.8724], ["O", 0.8448, 0.374, 0.725], ["O", 0.771, 0.3103, 0.7852], ["N", 0.6885, 0.8644, 0.9607], ["Si", 0.2834, 0.9656, 0.7038], ["Si", 0.9909, 0.4401, 0.7074], ["Si", 0.5835, 0.4386, 0.9423], ["O", 0.8381, 0.6193, 0.6325], ["Si", 0.9257, 0.7615, 0.8299], ["O", 0.2811, 0.2728, 0.7265], ["Mg", 0.1904, 0.3795, 0.7102], ["O", 0.8995, 0.9041, 0.8328], ["O", 0.5234, 0.8085, 0.6798], ["O", 0.6648, 0.1544, 0.68], ["Mg", 0.5199, 0.7093, 0.936], ["Si", 0.8612, 0.2528, 0.8434], ["O", 0.9783, 0.0286, 0.744], ["N", 0.5155, 0.9916, 0.9596], ["Si", 0.3969, 0.973, 0.7836], ["O", 0.4103, 0.118, 0.7139], ["Mg", 0.4786, 0.8578, 0.8433], ["Mg", 0.2136, 0.4784, 0.8304], ["Si", 0.1387, 0.0381, 0.6548], ["Si", 0.8261, 0.9832, 0.7557], ["Si", 0.3403, 0.2823, 0.8146], ["Mg", 0.3403, 0.8248, 0.9375], ["O", 0.7911, 0.6415, 0.8111], ["O", 0.0271, 0.3553, 0.8455], ["O", 0.7823, 0.7903, 0.9168], ["O", 0.3574, 0.6553, 0.8505], ["Si", 0.8305, 0.8489, 0.9477], ["Si", 0.2658, 0.2295, 0.9403], ["Si", 0.7375, 0.64, 0.7005], ["Si", 0.8424, 0.8773, 0.6551], ["O", 0.1464, 0.7985, 0.9629]]}, "definitions": "The barrier for holes is the channel's valence edge less the insulator's, and that for electrons is the insulator's conduction edge less the channel's. By our own rule, the glass's valence edge passes over one filled level for every 20 anions, which in oxides usually puts it 0.2 to 0.7 eV under the highest, and with nitrogen can put it further. Its conduction edge passes over up to as many empty levels that are spread over fewer than ten atoms.", "run_times": ["r²SCAN and HSE06 on the channel's crystal (4 atoms): 11 s on 16 vCPUs (Intel Xeon).", "melt, quench and vibrations of the glass with PET-MAD, 6 runs (126 atoms): 2,773 to 2,915 s each on 4 vCPUs (AMD EPYC).", "r²SCAN relaxation of the glass in the DFT code, 6 runs (126 atoms): 111 to 414 s each on 16 vCPUs (AMD EPYC).", "levels of the glass in the DFT code, once with HSE06 and twice with dielectric-dependent PBE0, 6 runs (126 atoms): 285 to 457 s each on 16 vCPUs (AMD EPYC).", "melt and quench of the insulator on the channel with PET-MAD, 10 runs (308 atoms): 1,350 to 2,013 s each on 16 vCPUs (AMD EPYC).", "r²SCAN relaxation of the stack in the DFT code, 10 runs (398 atoms): 383 to 1,468 s each on 16 vCPUs (Intel Xeon)."]}